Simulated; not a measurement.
{"formula": "Fr3UCl6", "space_group": "P2_1/c", "property": "electric field gradients and quadrupole couplings", "method": {"name": "r²SCAN+U (U = 1 eV on uranium)", "program": "dft", "known_error": "In our tests on 74 crystals, none a known magnet or with a U, 83 quadrupole couplings lay typically 10% from the measured ones, but small ones can be far off, and in four salts with nearly degenerate d orbitals Fe's Mössbauer splittings were mostly 1.6 to 3 times too large."}, "notes": ["The gradients are for atoms at rest. Vzz is the tensor's principal value of largest size. A coupling is the size of eQVzz/h, for the isotope's tabulated quadrupole moment Q (Stone, IAEA, INDC(NDS)-0833, 2021). A site's number counts its element's sites in the structure's order.", "Spin–orbit coupling is left out, which can move the gradients at and beside U. In our tests it moved some heavy elements' by next to nothing, and Bi's in Bi₂Se₃ by over half.", "We haven't compared a gradient at Fr1 and Fr2 with measurement, so the known error doesn't cover it.", "The gradients are those of the magnetic state, whose order, uneven filling of the orbitals or slight distortion can give a site a gradient or an asymmetry that the structure's symmetry forbids. Where it makes a site's atoms differ, the largest is given. An NQR line leaves out the hyperfine field of that order, which would split it.", "The remaining notes are on the crystal's structure and ground state.", "Nearly all the compounds of Fr from which the hull is built are copies of like elements' compounds, so a missing competing phase is likelier than usual.", "The ground state's moments on uranium are the spins alone, without the orbital moments that spin–orbit coupling brings. The real moments on uranium, and their order, may be quite different, or they may vanish.", "In our tests on UO₂, CeO₂ and CeF₃, the gap in r²SCAN+U was about 1 to 3 eV too narrow (against the measured gaps in Chen and Kaltsoyannis, J. Phys. Chem. C 126, 11426, 2022; Lukens et al., Chemical Science, 2023; and Itoh et al., Journal of Luminescence, 2009).", "With spin–orbit coupling a gap in r²SCAN+U is usually too narrow, so it needn't be nearer the real one than the gap without.", "r²SCAN+U can choose the wrong magnetic order, or give one to a crystal that really has none."], "caution": "Some of these results are doubtful; see the notes after them.", "values": {"sites": {"Fr1": {"Vzz_1e21_V_per_m2": 6.91, "asymmetry": 0.95}, "Fr2": {"Vzz_1e21_V_per_m2": 7.64, "asymmetry": 0.91}, "U": {"Vzz_1e21_V_per_m2": null}, "Cl1": {"Vzz_1e21_V_per_m2": 2.34, "asymmetry": 0.4, "Vzz_axis": "towards a neighbouring U", "isotope": "35Cl", "quadrupole_coupling_size_MHz": 4.62, "highest_NQR_line_MHz": 2.37}, "Cl2": {"Vzz_1e21_V_per_m2": 2.98, "asymmetry": 0.38, "Vzz_axis": "towards a neighbouring U", "isotope": "35Cl", "quadrupole_coupling_size_MHz": 5.88, "highest_NQR_line_MHz": 3.01}, "Cl3": {"Vzz_1e21_V_per_m2": 2.55, "asymmetry": 0.38, "Vzz_axis": "towards a neighbouring U", "isotope": "35Cl", "quadrupole_coupling_size_MHz": 5.04, "highest_NQR_line_MHz": 2.58}}}, "structure": {"cell": {"a": 8.205, "b": 8.804, "c": 14.062, "beta": 123.65}, "sites": [["Fr", "2a", 0, 0, 0], ["Fr", "4e", 0.2179, 0.0676, 0.7446], ["U", "2d", 0.5, 0, 0.5], ["Cl", "4e", 0.1802, 0.1706, 0.4552], ["Cl", "4e", 0.2673, 0.7397, 0.4299], ["Cl", "4e", 0.3949, 0.0536, 0.2788]], "relaxed_in": "r²SCAN+U (U = 1 eV on uranium)", "starting_structure": "a guess, made by putting other elements into another crystal's structure, with its cell estimated from like compounds, by learned potentials and a fit to DFT's volumes"}, "ground_state": {"method": "r²SCAN+U", "program": "dft", "energy_above_hull_meV_per_atom": 0, "magnetic_order": "ferromagnetic", "kind_of_order_is_decided_in_this_method": false}, "notes_on_the_results": {"notes": ["In 10²¹ V/m², Vzz comes out as +3.16 (asymmetry 0.68) at U. That isn't given as a value, since the f shell may be partly filled, and this calculation can't be relied on for which of its orbitals are filled.", "By Löwdin's projections, Cl1's p orbital along the axis of Vzz holds 1.82 electrons, and the two across it 1.90 each on average; Cl2's p orbital along the axis of Vzz holds 1.82 electrons, and the two across it 1.90 each on average; Cl3's p orbital along the axis of Vzz holds 1.82 electrons, and the two across it 1.90 each on average. These counts move charge from anions to cations, so they compare only between sites with like neighbours, and to about 0.03 electron. In our tests an imbalance of under 0.2 electron followed the gradient poorly.", "Where the asymmetry is near 1, Vzz's sign and axis say little.", "The remaining notes are on the crystal's structure and ground state.", "The magnetic order is undecided, since the lowest states are too close to rank with confidence. The spins lie 8.2 Å or more apart and hardly couple, so they would be paramagnetic at all but the lowest temperatures.", "The electrons with a U may settle in several states, and this is the lowest that a search found in this cell."]}, "run_times": {"this_property": ["r²SCAN+U single point with electric field gradients (20 atoms, 64 k-points, spin-polarised): 1.9 min on 16 vCPUs (Intel Xeon).", "r²SCAN+U single point (20 atoms, 64 k-points, spin-polarised): 6.0 min on 16 vCPUs (Intel Xeon).", "Together these used 2.1 vCPU-hours."]}}